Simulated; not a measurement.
{"series": "AlH3(N(CH3)3)* → AlH3* + N(CH3)3* on Ru(0001)", "what_changes": "the layer that covers the face", "about": "These values are gathered from the members' own records, and the series may have further members that aren't given here. A pair of members is compared in the methods that have both. The methods disagree on it if two put it in opposite orders, each by more than any stated margin, and it's otherwise too close to tell if one is within that margin. Signs are counted likewise. A percentage is null where the mean size is within the margin. Agreement between methods doesn't show that they're right.", "quantities": [{"quantity": "the top above the free molecule, in eV", "methods_and_checks": ["Plane-wave PAW DFT. rev-vdW-DF2 made the structures and vibrations, from starts that learned potentials proposed, and r²SCAN+rVV10, optB88-vdW and RPBE are single points on those structures. optB88-vdW is close kin to rev-vdW-DF2, so their agreement shows little. RPBE has no dispersion, so it binds large fragments too weakly, to the slab and to each other. A star marks what is adsorbed. Energies are electronic, with no zero-point energy unless they say so. PET-MAD ran with D3 dispersion. A covered cell keeps its whole layer, and no barrier to getting through that is counted. Against 15 barriers of small molecules on Ru, Rh, Ir and NiAl, derived from measurements (three are those of functionals that match molecular beams, one of them RPBE), the mean absolute error was 0.41 eV (46% of the mean size) in rev-vdW-DF2, 0.50 (55%) in r²SCAN+rVV10, 0.35 (39%) in optB88-vdW and 0.16 (18%) in RPBE. On average rev-vdW-DF2 put the 7 from the gas 0.56 eV (77%) too low, the 5 splittings on the surface 0.29 eV (31%) too low and the 3 recombinations 0.28 eV (22%) too high. In rev-vdW-DF2, 29 differences between them of over 0.2 eV (0.87 on average) were 58% off, and 86% had the right sign. So rev-vdW-DF2 missed our pass mark (0.2 eV and 25%, with differences under 50% off and 85% right in sign). RPBE met it. Trends between faces are barely tested. No measured case had a halogen, a precursor or a large ligand, or was on Mo or a silicide. That check is of clean faces. Among spectators only two values were checked, water's binding among O on Ru and CO's barrier to burning among O on Rh (with 0.44 of a layer, against the measured 0.5), and the mean absolute error was 0.18 eV (20% of the mean size) in rev-vdW-DF2, 0.33 (37%) in r²SCAN+rVV10, 0.18 (21%) in optB88-vdW and 0.27 (30%) in RPBE. These are too few for a pass."], "members": [{"member": "none", "rev-vdW-DF2": -2.78, "r²SCAN+rVV10": -3.18, "optB88-vdW": -2.69, "RPBE": -1.83}, {"member": "hfac*, 2 in the cell, or 1.3 a nm² (hfac is hexafluoroacetylacetonate, C5HO2F6)", "note": "Its own record lists doubts.", "rev-vdW-DF2": -2.73, "r²SCAN+rVV10": -3.14, "optB88-vdW": -2.66, "RPBE": -1.39}, {"member": "acac*, 4 in the cell, or 2.5 a nm² (acac is acetylacetonate, C5H7O2)", "note": "On the lowest proposed path DFT couldn't converge this step's saddle, so the barrier is only an estimate, which may be too high or too low. Its own record lists doubts.", "rev-vdW-DF2": -1.14, "r²SCAN+rVV10": -1.3, "optB88-vdW": -1.48, "RPBE": -0.39}, {"member": "Me-amd*, 5 in the cell, or 3.1 a nm² (Me-amd is N,N'-dimethylacetamidinate, C4H9N2)", "note": "Its own record lists doubts.", "rev-vdW-DF2": -1.51, "r²SCAN+rVV10": -1.99, "optB88-vdW": -1.46, "RPBE": 1.11}, {"member": "Cl*, 6 in the cell, or 5.9 a nm²", "note": "Its own record lists doubts.", "rev-vdW-DF2": -1.83, "r²SCAN+rVV10": -2.08, "optB88-vdW": -1.86, "RPBE": -0.6}, {"member": "O*, 10 in the cell, or 9.8 a nm²", "note": "Its own record lists doubts.", "rev-vdW-DF2": -2.04, "r²SCAN+rVV10": -2.52, "optB88-vdW": -1.99, "RPBE": -0.64}, {"member": "F*, 12 in the cell, or 11.8 a nm²", "note": "On the lowest proposed path DFT couldn't converge this step's saddle, so the barrier is only an estimate, which may be too high or too low. Its own record lists doubts.", "rev-vdW-DF2": -1.71, "r²SCAN+rVV10": -1.32, "optB88-vdW": -1.49, "RPBE": -1.05}, {"member": "Al*, 14 in the cell, or 13.8 a nm²", "note": "On the lowest proposed path DFT found no saddle, and its start relaxed straight to the products. Its own record lists doubts.", "rev-vdW-DF2": -0.82, "r²SCAN+rVV10": -1.42, "optB88-vdW": -0.65, "RPBE": 0.11}], "agreement": {"margin": 0.05, "all methods but RPBE": {"on_each_member's_sign": {"agree": 8, "disagree": 0}, "on_each_pair's_order": {"agree": 22, "disagree": 3, "too_close_to_tell": 3}}, "all methods": {"on_each_member's_sign": {"agree": 6, "disagree": 2}, "on_each_pair's_order": {"agree": 18, "disagree": 7, "too_close_to_tell": 3}}, "r²SCAN+rVV10 against rev-vdW-DF2": {"on_each_member's_sign": {"agree": 8, "disagree": 0}, "on_each_pair's_order": {"agree": 23, "disagree": 3, "too_close_to_tell": 2}, "mean_difference": -0.299, "mean_absolute_difference_as_percent_of_the_mean_size": 21.8, "mean_absolute_difference_in_changes_between_members_as_percent_of_their_mean_size": 39.5}, "optB88-vdW against rev-vdW-DF2": {"on_each_member's_sign": {"agree": 8, "disagree": 0}, "on_each_pair's_order": {"agree": 24, "disagree": 0, "too_close_to_tell": 4}, "mean_difference": 0.035, "mean_absolute_difference_as_percent_of_the_mean_size": 7.0, "mean_absolute_difference_in_changes_between_members_as_percent_of_their_mean_size": 21.6}, "RPBE against rev-vdW-DF2": {"on_each_member's_sign": {"agree": 6, "disagree": 2}, "on_each_pair's_order": {"agree": 22, "disagree": 4, "too_close_to_tell": 2}, "mean_difference": 1.23, "mean_absolute_difference_as_percent_of_the_mean_size": 67.9, "mean_absolute_difference_in_changes_between_members_as_percent_of_their_mean_size": 79.0}}}]}